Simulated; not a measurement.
{"formula": "CaNbSi2O7", "space_group": "C2", "property": "magnetic ground state among collinear orders", "method": {"name": "r²SCAN", "program": "dft", "known_error": "On insulators without a U in our tests, it told rightly whether a magnet has a net moment or is an antiferromagnet in 124 of 135, missed measured ordered moments by 0.4 μB on average, and gave an order to 9 of 22 that really have none. Its competing phases and elements may have used any of our builds. Put on one zero, their energies agreed within 0.13 meV per atom in nine of ten, but about one magnetic run in fifty ended in another state."}, "notes": ["The moments are spins alone, and a site's is that within a sphere whose radius is about 0.4 of its atom's shortest bond. That holds only a third to three quarters of a 4d or 5d ion's spin."], "caution": "Some of these results are doubtful; see the notes after them.", "values": {"magnetic_order": "ferromagnetic", "kind_of_order_is_decided_in_this_method": false, "net_moment_μB_per_formula_unit": 1.0, "magnetisation_T": 0.087, "site_moments_μB": {"Nb": 0.48}, "list_of_orders": [{"order": "parallel spins", "energy_meV_per_magnetic_atom": 0}, {"order": "spins opposed in all of the Nb–Nb pairs at 4.64 Å and none at 5.49 Å", "energy_meV_per_magnetic_atom": 0.9}, {"order": "spins opposed in none of the Nb–Nb pairs at 4.64 Å and half at 5.49 Å", "energy_meV_per_magnetic_atom": 1.3}, {"order": "spins opposed in all of the Nb–Nb pairs at 4.64 Å and half at 5.49 Å", "energy_meV_per_magnetic_atom": 1.9}]}, "structure": {"cell": {"a": 6.786, "b": 8.62, "c": 4.635, "beta": 100.37}, "sites": [["Ca", "2a", 0, 0, 0], ["Nb", "2a", 0, 0.6116, 0], ["Si", "4c", 0.2139, 0.2865, 0.4191], ["O", "2b", 0, 0.2257, 0.5], ["O", "4c", 0.126, 0.7954, 0.2796], ["O", "4c", 0.189, 0.4469, 0.2357], ["O", "4c", 0.2271, 0.6457, 0.7896]], "relaxed_in": "r²SCAN", "starting_structure": "a calculated one from the Open Quantum Materials Database"}, "ground_state": {"method": "r²SCAN", "program": "dft", "energy_above_hull_meV_per_atom": 44}, "notes_on_the_results": {"notes": ["By their coarse meshes of k-points, the list's energies can be several meV off.", "The magnetic order is undecided, since the lowest states are too close to rank with confidence. One of them has opposed spins and no net moment, and the values are for another.", "This is the lowest state found from seven collinear starts. The list's distances and energies, per Nb, are from rougher runs with fewer k-points, on the structure relaxed from parallel spins. With the full k-points, and relaxed only where that promised a gain, the best other state lies 0.9 meV per Nb higher. The gap depends on the order: in r²SCAN and on the same k-points, another state, with opposed spins and no net moment, has a gap that is 0.15 eV wider. The list leaves out further states, from +2.6 up.", "Without a U, the gap in r²SCAN of a compound with moments on an open d shell can be several times too narrow."]}}